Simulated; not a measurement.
{"series": "H2* + I* → HI* + H* on Al₃Sc(111)", "what_changes": "the layer that covers the face", "about": "These values are gathered from the members' own records, and the series may have further members that aren't given here. A pair of members is compared in the methods that have both. The methods disagree on it if two put it in opposite orders, each by more than any stated margin, and it's otherwise too close to tell if one is within that margin. Signs are counted likewise. A percentage is null where the mean size is within the margin. Agreement between methods doesn't show that they're right.", "quantities": [{"quantity": "the top above the reactants, in eV", "methods_and_checks": ["Plane-wave PAW DFT. rev-vdW-DF2 made the structures and vibrations, from starts that learned potentials proposed, and r²SCAN+rVV10, optB88-vdW and RPBE are single points on those structures. optB88-vdW is close kin to rev-vdW-DF2, so their agreement shows little. RPBE has no dispersion, so it binds large fragments too weakly, to the slab and to each other. A star marks what is adsorbed. Energies are electronic, with no zero-point energy unless they say so. PET-MAD ran with D3 dispersion. A covered cell keeps its whole layer, and no barrier to getting through that is counted. Against 15 barriers of small molecules on Ru, Rh, Ir and NiAl, derived from measurements (three are those of functionals that match molecular beams, one of them RPBE), the mean absolute error was 0.41 eV (46% of the mean size) in rev-vdW-DF2, 0.50 (55%) in r²SCAN+rVV10, 0.35 (39%) in optB88-vdW and 0.16 (18%) in RPBE. On average rev-vdW-DF2 put the 7 from the gas 0.56 eV (77%) too low, the 5 splittings on the surface 0.29 eV (31%) too low and the 3 recombinations 0.28 eV (22%) too high. In rev-vdW-DF2, 29 differences between them of over 0.2 eV (0.87 on average) were 58% off, and 86% had the right sign. So rev-vdW-DF2 missed our pass mark (0.2 eV and 25%, with differences under 50% off and 85% right in sign). RPBE met it. Trends between faces are barely tested. No measured case had a halogen, a precursor or a large ligand, or was on Mo or a silicide. That check is of clean faces. Among spectators only two values were checked, water's binding among O on Ru and CO's barrier to burning among O on Rh (with 0.44 of a layer, against the measured 0.5), and the mean absolute error was 0.18 eV (20% of the mean size) in rev-vdW-DF2, 0.33 (37%) in r²SCAN+rVV10, 0.18 (21%) in optB88-vdW and 0.27 (30%) in RPBE. These are too few for a pass."], "members": [{"member": "none", "r²SCAN+rVV10": 1.62, "optB88-vdW": 1.6, "RPBE": 1.54}, {"member": "I*, 7 in the cell, or 6.0 a nm²", "note": "Its own record lists doubts.", "rev-vdW-DF2": 1.11, "r²SCAN+rVV10": 1.09, "optB88-vdW": 1.13, "RPBE": 1.19}]}]}